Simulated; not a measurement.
{"formula": "K2CeTa5O15", "space_group": "P4/mbm", "property": "magnetic ground state among collinear orders", "method": {"name": "r²SCAN+U (U = 1 eV on Ce)", "program": "dft", "known_error": "On oxides and halides of Ce and uranium we have tested it on only two measured magnets, which are too few to give its error."}, "notes": ["The moments are spins alone, and a site's is that within a sphere whose radius is about 0.4 of its atom's shortest bond.", "The values with spin–orbit coupling rest on a further run, with no atom moved and the spins started along c. All the others leave it out. A small change in Ce's spin doesn't show that the coupling matters little.", "The electrons with a U may settle in several states, and this is the lowest that a search found in this cell. The moment on Ce is the spin alone, without the orbital moment, which opposes the spin and is usually larger.", "In our tests on UO₂, CeO₂ and CeF₃, the gap in r²SCAN+U was about 1 to 3 eV too narrow (against the measured gaps in Chen and Kaltsoyannis, J. Phys. Chem. C 126, 11426, 2022; Lukens et al., Chemical Science, 2023; and Itoh et al., Journal of Luminescence, 2009)."], "caution": "Some of these results are doubtful; see the notes after them.", "structure": {"cell": {"a": 12.591, "c": 3.918}, "sites": [["K", "4g", 0.1695, 0.6695, 0], ["Ce", "2a", 0, 0, 0], ["Ta", "2c", 0, 0.5, 0.5], ["Ta", "8j", 0.0766, 0.2139, 0.5], ["O", "2d", 0, 0.5, 0], ["O", "4h", 0.2835, 0.7835, 0.5], ["O", "8i", 0.0776, 0.1937, 0], ["O", "8j", 0.0019, 0.6573, 0.5], ["O", "8j", 0.0611, 0.8672, 0.5]], "relaxed_in": "r²SCAN+U (U = 1 eV on Ce)", "starting_structure": "a calculated one from the Materials Project"}, "values": {"magnetic_order": "ferromagnetic", "kind_of_order_is_decided_in_this_method": false, "net_moment_μB_per_formula_unit": 1.0, "magnetisation_T": 0.038, "site_moments_μB": {"Ce": 0.95}, "with_spin_orbit": {"sizes_of_spin_moments_μB": {"Ce": 0.94}, "net_spin_moment_μB_per_formula_unit": 0.99}, "without_it_on_the_same_k_points": {"sizes_of_spin_moments_μB": {"Ce": 0.95}, "net_spin_moment_μB_per_formula_unit": 1.0}, "list_of_orders": [{"order": "spins opposed in all of the Ce–Ce pairs at 3.92 Å and half at 8.90 Å", "energy_meV_per_magnetic_atom": -0.6}, {"order": "spins opposed in all of the Ce–Ce pairs at 3.92 Å and none at 8.90 Å", "energy_meV_per_magnetic_atom": -0.5}, {"order": "spins opposed in all of the Ce–Ce pairs at 3.92 Å and all at 8.90 Å", "energy_meV_per_magnetic_atom": -0.5}, {"order": "spins opposed in none of the Ce–Ce pairs at 3.92 Å and half at 8.90 Å", "energy_meV_per_magnetic_atom": -0.4}, {"order": "parallel spins", "energy_meV_per_magnetic_atom": 0}]}, "ground_state": {"method": "r²SCAN+U", "program": "dft", "energy_above_hull_meV_per_atom": 0}, "notes_on_the_results": {"notes": ["By their coarse meshes of k-points, the list's energies can be several meV off.", "The lowest orders that were compared lie within 1 meV per magnetic atom of each other, so in this method the crystal would order only below about 10 K, if at all, unless other pairs of spins couple more strongly.", "The magnetic order is undecided, since the lowest states are too close to rank with confidence. One of them has opposed spins and no net moment, and the values are for another.", "No state is clearly lower than this one, of those found from seven collinear starts. The list's distances and energies, per Ce, are from rougher runs with fewer k-points, on the structure relaxed from parallel spins. With the full k-points, and relaxed only where that promised a gain, the best other state lies 0.5 meV per Ce lower. That is so slight that parallel spins are shown by convention. The list leaves out further states, from 0.0 up."]}}